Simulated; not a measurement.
{"formula": "Rb2CuBr2Cl4", "space_group": "I4/mmm", "property": "relaxed structure and formation energy", "method": {"name": "r²SCAN+rVV10", "program": "dft"}, "notes": ["A learned potential took the relaxation's first steps, and DFT finished it. No distortion of lower symmetry was looked for, except any that an order of spins or orbitals brings, so the crystal may be unstable against one.", "The hull is built from a list of measured and predicted phases of these elements, in the same method. Most of those were relaxed by a learned potential and then loosely by DFT, which in a few left the potential's cell as it was.", "In our tests the cohesive energies of 22 transition metals missed by 0.4 eV per atom on average, and a compound carries its elements' errors in proportion.", "The formation energy is relative to bcc Rb, fcc Cu, solid Br₂ and Cl₂ molecules.", "Our list of phases has no other structure of this formula, so none was compared.", "Its gap is called direct or indirect in the zone of the magnetic cell, which is twice as large as the crystal's primitive cell and folds its bands.", "Without a U, the gap in r²SCAN+rVV10 of a compound with moments on an open d shell can be several times too narrow.", "r²SCAN+rVV10 can choose the wrong magnetic order, or give one to a crystal that really has none."], "caution": "Some of these results are doubtful; see the notes after them.", "values": {"formation_energy_eV_per_atom": -1.279, "energy_above_hull_meV_per_atom": 56, "cohesive_energy_eV_per_atom": 2.84, "band_gap_eV": 0.67, "gap_is_direct": false, "least_direct_gap_eV": 0.81, "density_g_per_cm3": 3.58, "volume_Å3_per_atom": 27.62, "magnetic_order": "antiferromagnetic", "kind_of_order_is_decided_in_this_method": false, "net_moment_μB_per_formula_unit": 0.0, "dimensions_of_bonding": 3, "is_polar": false, "nearest_neighbours_Å": {"Cu–Cl": 2.26, "Br–Br": 2.36, "Rb–Cl": 3.47}, "neighbours": {"Rb": "8 Cl at 3.47 Å and 4 Br at 4.00 Å", "Cu": "4 Cl at 2.26 Å and 2 Br at 2.90 Å [CuCl₄Br₂ octahedron, uneven bonds]", "Br": "1 Br at 2.36 Å, 1 Cu at 2.90 Å (Br–Br–Cu 180°) and 4 Rb at 4.00 Å", "Cl": "1 Cu at 2.26 Å and 4 Rb at 3.47 Å"}, "lowest_mixture_of_other_formulas": [{"formula": "RbCuCl3", "space_group": "I4/mcm", "share_of_atoms": 0.556, "formation_energy_eV_per_atom": -1.451, "structure_is_from": "the Materials Project"}, {"formula": "RbBr2Cl", "space_group": "Pnma", "share_of_atoms": 0.444, "formation_energy_eV_per_atom": -1.19, "structure_is_from": "our own calculations"}], "energy_above_that_mixture_meV_per_atom": 56}, "structure": {"cell": {"a": 7.806, "c": 8.16}, "sites": [["Rb", "4d", 0, 0.5, 0.25], ["Cu", "2a", 0, 0, 0], ["Br", "4e", 0, 0, 0.3551], ["Cl", "8h", 0.2045, 0.2045, 0]], "relaxed_in": "r²SCAN+rVV10", "before_relaxation": {"source": "a calculated one from the Alexandria database", "space_group": "I4/mmm", "cell": {"a": 8.046, "c": 8.516}, "sites": [["Rb", "4d", 0, 0.5, 0.25], ["Cu", "2a", 0, 0, 0], ["Br", "4e", 0, 0, 0.3607], ["Cl", "8h", 0.2003, 0.2003, 0]]}}, "notes_on_the_results": {"notes": ["The lowest orders that were compared lie within 1 meV per magnetic atom of each other, so in this method the crystal would order only below about 10 K, if at all, unless other pairs of spins couple more strongly.", "The magnetic order is undecided, since the lowest states are too close to rank with confidence."], "on_the_method": {"known_error": "On compounds with a large volume per atom in our tests, it missed measured formation enthalpies by 0.06 eV per atom and volumes by 1.7% on average. Its competing phases and elements may have used any of our builds. Put on one zero, their energies agreed within 0.13 meV per atom in nine of ten, but about one magnetic run in fifty ended in another state."}}, "run_times": {"relaxation_and_ground_state": ["The learned potential PET-MAD, first guess at the structure, which DFT may not use (9 atoms): 9 s on 4 vCPUs (Intel Xeon).", "r²SCAN+rVV10 single point, 7 runs: from 9 s (9 atoms, 75 k-points, light settings) to 28 s (9 atoms, 6×6×6 k-mesh, spin-polarised) on 4 vCPUs (Intel Xeon), summing to 2.0 min.", "r²SCAN+rVV10 single point, 2 runs (18 atoms, spin-polarised): 5 s (32 k-points, light settings) and 19 s (96 k-points) on 16 vCPUs (Intel Xeon).", "r²SCAN+rVV10 relaxation (9 atoms, 72 k-points, spin-polarised, 5 steps): 10 s on 16 vCPUs (Intel Xeon).", "r²SCAN+rVV10 single point with band energies, 3 runs (18 atoms, 96 k-points, spin-polarised): from 9 s (bands at 16 k-points) to 52 s (bands at 64 k-points) on 16 vCPUs, summing to 91 s.", "Together these used 42 vCPU-minutes."]}}